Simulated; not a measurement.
{"pair": "Na–Mo", "atomic_numbers": [11, 42], "series": ["Short-range repulsion between Na and another atom", "Short-range repulsion between Mo and another atom"], "about": "The energy of two neutral atoms as they're pushed together, over that of the separate atoms in the same method. It sets how an ion scatters and slows in plasma etching, sputtering and implantation. Each value is that of the lowest electronic state found with the nuclei at rest. A real collision can be too fast to stay in that state, and can eject electrons, and in a solid the neighbours change the last few eV.", "method": "All-electron calculations in PySCF, spin-unrestricted, with scalar relativity (spin-free X2C), Gaussian nuclei, density fitting and no spin–orbit coupling. The basis is Dyall's uncontracted all-electron triple-zeta one, to which we added even-tempered diffuse functions, and d and f functions in its gaps. It has no counterpoise correction. Of the functionals, r²SCAN is the main one, and only ωB97M-V has a term for dispersion.", "search": "At each distance r²SCAN searched the spins and the numbers of filled σ, π, δ and φ orbitals, in the like double-zeta basis, with real orbitals and the symmetry C2v. It moved one electron at a time, tried the neighbouring distances' configurations and orbitals, and tried opposite spins on the two atoms. The other methods ranked up to twelve of its configurations within 2 eV of its lowest, in that basis. Its own lowest few and each of theirs were then run in the triple-zeta basis, where each method gives its lowest. They all start from r²SCAN's orbitals, so they can miss a state that it puts higher or lacks, as where Hartree–Fock would part the two spins further, or slide into another of the same symmetry. No solution's stability was tested, so one may be a saddle point, and too high. For each free atom, up to eight within 2 eV were run in every method. A d-block atom was also run from every high-spin filling of its s and d orbitals, and of their hybrids. Under about 100 eV, Hartree–Fock then made a like search of its own for the pair, and gives the lower of its two results. MP2 and CCSD(T) weren't run on that search's states.", "correlated_methods": "CCSD(T) is unrestricted MP2 in the triple-zeta basis, plus the difference between CCSD(T) and MP2 in the double-zeta one, without its highest empty orbitals. For the pair it's the lowest over the configurations that are lowest in r²SCAN, ωB97M-V or MP2. A run with an amplitude over 0.6 has broken down, and isn't counted, for the pair or for an atom. CCSD(T) also needs the same Hartree–Fock determinant in both bases. So under 100 eV it isn't given where a jump in the difference between their MP2 correlation energies suggests otherwise, as at about 0.2% of points. MP2 and CCSD(T) correlate the outer 33 of the 53 electrons, and are given only at distances where a gap still lies between those and the rest. In MP2 tests of four heavy pairs that freeze shallow shells, that raised the repulsion by up to 4% at 20 to 110 eV, and by up to 16% at a few eV.", "formulas": "ZBL, Kr–C and Molière aren't calculations of this pair. They're the general screened Coulomb formulas that simulators of sputtering and implantation use, with the last two on Firsov's screening length, as in SDTrimSP's manual (Mutzke et al., report IPP 2019-02).", "numerical_checks": "A sample of 89 pairs was searched again, about twice as widely. Atoms with open d shells are the hardest to search, and there is one such atom in 39 of those pairs, and two in 14. Of the sample's 1845 distances, the second search was over 0.05 eV lower at 5 (at worst by 0.08 eV, for Mg–La at 2.2 Å, or 4% of its energy of 2.11 eV), and the first at 4 (at worst by 0.12 eV, for Br–Zr at 2 Å, or 7.1% of its energy of -1.67 eV). At 24 test geometries of 12 pairs, a much finer grid, exact integrals on the same density, and dropping fewer nearly dependent functions each moved r²SCAN's repulsion by at most 0.004 eV, and at most 0.7%.", "lab_check": "This sort of pair hasn't been checked against measurements, which we have only for pairs of noble gases. Pairs of noble gases missed our check against 26 curves of 14 pairs, which were fitted to the scattering of fast beams between 1954 and 1974, and mostly come from one review (Leonas, Sov. Phys. Usp. 15, 266 (1973)). At the middles of those curves, from 0.4 to 78 eV, r²SCAN's closest approach is off by a mean 5.4% (the mark was 5%, the signed mean is +3.7% and the worst 13%), CCSD(T)'s by 5.4% and the ZBL formula's by 9.7%. In its changes between pairs, of a mean 0.61 Å, r²SCAN is off by 21% (the mark was a third), with the right sign in 219 of the 222 over 0.1 Å.", "doubts": ["Some of these results are doubtful; see the notes after them."], "free_atoms_in_r²SCAN": {"Na": {"spin": 1, "highest_filled_level_eV": -3.11}, "Mo": {"spin": 6, "highest_filled_level_eV": -4.82}}, "energies_eV": [{"distance_Å": 0.2, "r²SCAN": 8701.8, "LDA": 8686.5, "PBE0": 8699.9, "ωB97M-V": 8702.9, "Hartree–Fock": 8714.2, "ZBL": 8548.9, "Kr–C": 8491.2, "Molière": 8229.6}, {"distance_Å": 0.25, "r²SCAN": 5387.0, "LDA": 5374.4, "PBE0": 5384.9, "ωB97M-V": 5387.3, "Hartree–Fock": 5396.1, "MP2": 5389.5, "CCSD(T)": 5390.2, "ZBL": 5304.4, "Kr–C": 5319.2, "Molière": 5255.0}, {"distance_Å": 0.3, "r²SCAN": 3507.5, "LDA": 3496.5, "PBE0": 3505.8, "ωB97M-V": 3507.6, "Hartree–Fock": 3514.7, "MP2": 3508.3, "CCSD(T)": 3509.3, "ZBL": 3481.2, "Kr–C": 3525.3, "Molière": 3582.3}, {"distance_Å": 0.35, "r²SCAN": 2400.3, "LDA": 2390.5, "PBE0": 2398.9, "ωB97M-V": 2400.3, "Hartree–Fock": 2406.7, "MP2": 2400.8, "CCSD(T)": 2401.6, "ZBL": 2381.7, "Kr–C": 2431.3, "Molière": 2556.6}, {"distance_Å": 0.4, "r²SCAN": 1715.7, "LDA": 1707.0, "PBE0": 1714.4, "ωB97M-V": 1715.7, "Hartree–Fock": 1721.9, "MP2": 1716.1, "CCSD(T)": 1716.8, "ZBL": 1683.2, "Kr–C": 1728.1, "Molière": 1885.6}, {"distance_Å": 0.45, "r²SCAN": 1262.9, "LDA": 1255.2, "PBE0": 1261.8, "ωB97M-V": 1262.9, "Hartree–Fock": 1268.9, "MP2": 1263.1, "CCSD(T)": 1263.7, "ZBL": 1221.2, "Kr–C": 1258.1, "Molière": 1424.6}, {"distance_Å": 0.5, "r²SCAN": 935.5, "LDA": 929.2, "PBE0": 934.5, "ωB97M-V": 935.4, "Hartree–Fock": 940.2, "MP2": 935.3, "CCSD(T)": 935.7, "ZBL": 905.3, "Kr–C": 934.2, "Molière": 1095.9}, {"distance_Å": 0.6, "r²SCAN": 515.2, "LDA": 510.2, "PBE0": 514.2, "ωB97M-V": 514.5, "Hartree–Fock": 517.7, "MP2": 514.4, "CCSD(T)": 514.1, "ZBL": 523.6, "Kr–C": 540.4, "Molière": 673.6}, {"distance_Å": 0.7, "r²SCAN": 300.4, "LDA": 296.2, "PBE0": 299.6, "ωB97M-V": 299.5, "Hartree–Fock": 302.7, "MP2": 299.6, "CCSD(T)": 299.3, "ZBL": 318.9, "Kr–C": 328.7, "Molière": 428.6}, {"distance_Å": 0.8, "r²SCAN": 188.4, "LDA": 184.6, "PBE0": 187.6, "ωB97M-V": 187.4, "Hartree–Fock": 190.8, "MP2": 187.7, "CCSD(T)": 187.3, "ZBL": 201.9, "Kr–C": 207.8, "Molière": 279.2}, {"distance_Å": 0.9, "r²SCAN": 125.2, "LDA": 121.5, "PBE0": 124.6, "ωB97M-V": 124.2, "Hartree–Fock": 128.3, "MP2": 124.7, "CCSD(T)": 124.5, "ZBL": 131.7, "Kr–C": 135.3, "Molière": 185.0}, {"distance_Å": 1.0, "r²SCAN": 85.15, "LDA": 81.72, "PBE0": 84.57, "ωB97M-V": 84.27, "Hartree–Fock": 88.96, "MP2": 84.78, "CCSD(T)": 84.57, "ZBL": 87.95, "Kr–C": 90.2, "Molière": 124.1}, {"distance_Å": 1.1, "r²SCAN": 57.71, "LDA": 55.21, "PBE0": 57.47, "ωB97M-V": 57.39, "Hartree–Fock": 61.05, "MP2": 57.83, "CCSD(T)": 57.62, "ZBL": 59.95, "Kr–C": 61.21, "Molière": 84.15}, {"distance_Å": 1.2, "r²SCAN": 38.89, "LDA": 36.68, "PBE0": 38.7, "ωB97M-V": 38.55, "Hartree–Fock": 41.96, "MP2": 38.91, "CCSD(T)": 38.7, "ZBL": 41.58, "Kr–C": 42.13, "Molière": 57.53}, {"distance_Å": 1.3, "r²SCAN": 26.46, "LDA": 24.55, "PBE0": 26.33, "ωB97M-V": 26.11, "Hartree–Fock": 29.21, "MP2": 26.47, "CCSD(T)": 26.21, "ZBL": 29.3, "Kr–C": 29.33, "Molière": 39.61}, {"distance_Å": 1.4, "r²SCAN": 18.26, "LDA": 16.37, "PBE0": 18.02, "ωB97M-V": 17.61, "Hartree–Fock": 20.22, "MP2": 18.17, "CCSD(T)": 17.83, "ZBL": 20.94, "Kr–C": 20.6, "Molière": 27.44}, {"distance_Å": 1.5, "r²SCAN": 12.77, "LDA": 11.1, "PBE0": 12.58, "ωB97M-V": 12.13, "Hartree–Fock": 14.17, "MP2": 12.72, "CCSD(T)": 12.32, "ZBL": 15.16, "Kr–C": 14.57, "Molière": 19.1}, {"distance_Å": 1.6, "r²SCAN": 8.87, "LDA": 7.752, "PBE0": 8.848, "ωB97M-V": 8.55, "Hartree–Fock": 10.09, "MP2": 8.894, "CCSD(T)": 8.545, "ZBL": 11.12, "Kr–C": 10.37, "Molière": 13.36}, {"distance_Å": 1.8, "r²SCAN": 4.328, "LDA": 3.439, "PBE0": 4.31, "ωB97M-V": 3.975, "Hartree–Fock": 5.367, "MP2": 4.339, "CCSD(T)": 3.972, "ZBL": 6.174, "Kr–C": 5.331, "Molière": 6.604}, {"distance_Å": 2.0, "r²SCAN": 2.055, "LDA": 1.272, "PBE0": 2.015, "ωB97M-V": 1.667, "Hartree–Fock": 2.986, "MP2": 2.054, "CCSD(T)": 1.681, "ZBL": 3.563, "Kr–C": 2.78, "Molière": 3.307}, {"distance_Å": 2.2, "r²SCAN": 0.812, "LDA": 0.079, "PBE0": 0.746, "ωB97M-V": 0.406, "Hartree–Fock": 1.673, "MP2": 0.812, "CCSD(T)": 0.441, "ZBL": 2.123, "Kr–C": 1.466, "Molière": 1.672}, {"distance_Å": 2.4, "r²SCAN": 0.104, "LDA": -0.579, "PBE0": 0.026, "ωB97M-V": -0.294, "Hartree–Fock": 0.906, "MP2": 0.121, "CCSD(T)": -0.244, "ZBL": 1.298, "Kr–C": 0.78, "Molière": 0.853}, {"distance_Å": 2.6, "r²SCAN": -0.291, "LDA": -0.908, "PBE0": -0.367, "ωB97M-V": -0.655, "Hartree–Fock": 0.452, "MP2": -0.247, "CCSD(T)": -0.6, "ZBL": 0.81, "Kr–C": 0.418, "Molière": 0.438}], "closest_approach": {"about": "The turning point of a head-on collision with that energy in the centre-of-mass frame, by interpolating each method's energies.", "values": [{"energy_eV": 1, "distance_Å": {"r²SCAN": 2.162, "LDA": 2.036, "PBE0": 2.15, "ωB97M-V": 2.091, "Hartree–Fock": 2.369, "MP2": 2.161, "CCSD(T)": 2.095, "ZBL": 2.51, "Kr–C": 2.321, "Molière": 2.353}, "formulas'_errors_in_%_of_r²SCAN's_distance": {"ZBL": 16.1, "Kr–C": 7.4, "Molière": 8.8}, "of_the_methods_but_Hartree–Fock": {"spread_in_%_of_r²SCAN's_distance": 5.8, "against_ZBL": "all stop the atoms closer together"}}, {"energy_eV": 3, "distance_Å": {"r²SCAN": 1.901, "LDA": 1.831, "PBE0": 1.899, "ωB97M-V": 1.87, "Hartree–Fock": 1.998, "MP2": 1.901, "CCSD(T)": 1.87, "ZBL": 2.065, "Kr–C": 1.976, "Molière": 2.028}, "formulas'_errors_in_%_of_r²SCAN's_distance": {"ZBL": 8.6, "Kr–C": 4.0, "Molière": 6.7}, "of_the_methods_but_Hartree–Fock": {"spread_in_%_of_r²SCAN's_distance": 3.7, "against_ZBL": "all stop the atoms closer together"}}, {"energy_eV": 10, "distance_Å": {"r²SCAN": 1.567, "LDA": 1.529, "PBE0": 1.565, "ωB97M-V": 1.555, "Hartree–Fock": 1.603, "MP2": 1.567, "CCSD(T)": 1.557, "ZBL": 1.635, "Kr–C": 1.611, "Molière": 1.682}, "formulas'_errors_in_%_of_r²SCAN's_distance": {"ZBL": 4.3, "Kr–C": 2.8, "Molière": 7.3}, "of_the_methods_but_Hartree–Fock": {"spread_in_%_of_r²SCAN's_distance": 2.5, "against_ZBL": "all stop the atoms closer together"}}, {"energy_eV": 30, "distance_Å": {"r²SCAN": 1.267, "LDA": 1.25, "PBE0": 1.266, "ωB97M-V": 1.264, "Hartree–Fock": 1.293, "MP2": 1.267, "CCSD(T)": 1.265, "ZBL": 1.293, "Kr–C": 1.294, "Molière": 1.376}, "formulas'_errors_in_%_of_r²SCAN's_distance": {"ZBL": 2.1, "Kr–C": 2.1, "Molière": 8.6}, "of_the_methods_but_Hartree–Fock": {"spread_in_%_of_r²SCAN's_distance": 1.4, "against_ZBL": "all stop the atoms closer together"}}, {"energy_eV": 100, "distance_Å": {"r²SCAN": 0.958, "LDA": 0.949, "PBE0": 0.956, "ωB97M-V": 0.955, "Hartree–Fock": 0.968, "MP2": 0.957, "CCSD(T)": 0.956, "ZBL": 0.968, "Kr–C": 0.974, "Molière": 1.055}, "formulas'_errors_in_%_of_r²SCAN's_distance": {"ZBL": 1.0, "Kr–C": 1.7, "Molière": 10.1}, "of_the_methods_but_Hartree–Fock": {"spread_in_%_of_r²SCAN's_distance": 1.0, "against_ZBL": "all stop the atoms closer together"}}, {"energy_eV": 300, "distance_Å": {"r²SCAN": 0.7, "LDA": 0.697, "PBE0": 0.7, "ωB97M-V": 0.7, "Hartree–Fock": 0.702, "MP2": 0.7, "CCSD(T)": 0.7, "ZBL": 0.713, "Kr–C": 0.719, "Molière": 0.783}, "formulas'_errors_in_%_of_r²SCAN's_distance": {"ZBL": 1.8, "Kr–C": 2.7, "Molière": 11.8}, "of_the_methods_but_Hartree–Fock": {"spread_in_%_of_r²SCAN's_distance": 0.4, "against_ZBL": "all stop the atoms closer together"}}, {"energy_eV": 1000, "distance_Å": {"r²SCAN": 0.4889, "LDA": 0.4878, "PBE0": 0.4888, "ωB97M-V": 0.4889, "Hartree–Fock": 0.4898, "MP2": 0.4889, "CCSD(T)": 0.489, "ZBL": 0.483, "Kr–C": 0.4883, "Molière": 0.518}, "formulas'_errors_in_%_of_r²SCAN's_distance": {"ZBL": -1.2, "Kr–C": -0.1, "Molière": 6.0}, "of_the_methods_but_Hartree–Fock": {"spread_in_%_of_r²SCAN's_distance": 0.2, "against_ZBL": "all stop the atoms farther apart"}}, {"energy_eV": 3000, "distance_Å": {"r²SCAN": 0.3199, "LDA": 0.3194, "PBE0": 0.3198, "ωB97M-V": 0.3199, "Hartree–Fock": 0.3202, "MP2": 0.3199, "CCSD(T)": 0.3199, "ZBL": 0.319, "Kr–C": 0.3212, "Molière": 0.3256}, "formulas'_errors_in_%_of_r²SCAN's_distance": {"ZBL": -0.3, "Kr–C": 0.4, "Molière": 1.8}, "of_the_methods_but_Hartree–Fock": {"spread_in_%_of_r²SCAN's_distance": 0.2, "against_ZBL": "all stop the atoms farther apart"}}]}, "momentum_transfer_cross_section": {"about": "The classical scattering integral of 1 − cos θ over the impact area, at that energy in the centre-of-mass frame, by our own quadrature. A calculated curve counts only where it's positive, so the pair's attraction is left out. The nuclear stopping is the energy that the moving atom loses to one at rest, integrated over the impact area, and so is that area times half its loss in a head-on collision. It's for the elements' mean masses, and leaves out electronic stopping.", "values": [{"energy_eV": 100, "area_Å²": {"r²SCAN": 3.48, "LDA": 3.41, "PBE0": 3.47, "ωB97M-V": 3.47, "Hartree–Fock": 3.56, "MP2": 3.47, "CCSD(T)": 3.47, "ZBL": 3.53, "Kr–C": 3.57, "Molière": 4.15}, "formulas'_errors_in_%_of_r²SCAN's_area": {"ZBL": 1.5, "Kr–C": 2.8, "Molière": 19.3}, "nuclear_stopping": {"Na on Mo": {"energy_in_the_laboratory_eV": 124, "eV_Å²": {"r²SCAN": 134.0, "ZBL": 136.0}}, "Mo on Na": {"energy_in_the_laboratory_eV": 517, "eV_Å²": {"r²SCAN": 561.0, "ZBL": 569.0}}}}, {"energy_eV": 300, "area_Å²": {"r²SCAN": 1.92, "LDA": 1.9, "PBE0": 1.92, "ωB97M-V": 1.92, "Hartree–Fock": 1.94, "MP2": 1.92, "CCSD(T)": 1.92, "ZBL": 1.98, "Kr–C": 2.02, "Molière": 2.4}, "formulas'_errors_in_%_of_r²SCAN's_area": {"ZBL": 3.1, "Kr–C": 4.9, "Molière": 24.5}, "nuclear_stopping": {"Na on Mo": {"energy_in_the_laboratory_eV": 372, "eV_Å²": {"r²SCAN": 223.0, "ZBL": 230.0}}, "Mo on Na": {"energy_in_the_laboratory_eV": 1552, "eV_Å²": {"r²SCAN": 932.0, "ZBL": 960.0}}}}, {"energy_eV": 1000, "area_Å²": {"r²SCAN": 0.954, "LDA": 0.95, "PBE0": 0.953, "ωB97M-V": 0.954, "Hartree–Fock": 0.956, "MP2": 0.953, "CCSD(T)": 0.953, "ZBL": 0.955, "Kr–C": 0.976, "Molière": 1.13}, "formulas'_errors_in_%_of_r²SCAN's_area": {"ZBL": 0.1, "Kr–C": 2.3, "Molière": 18.7}, "nuclear_stopping": {"Na on Mo": {"energy_in_the_laboratory_eV": 1240, "eV_Å²": {"r²SCAN": 369.0, "ZBL": 369.0}}, "Mo on Na": {"energy_in_the_laboratory_eV": 5174, "eV_Å²": {"r²SCAN": 1540.0, "ZBL": 1540.0}}}}, {"energy_eV": 3000, "area_Å²": {"r²SCAN": 0.447, "LDA": 0.445, "PBE0": 0.447, "ωB97M-V": 0.447, "Hartree–Fock": 0.448, "MP2": 0.447, "CCSD(T)": 0.447, "ZBL": 0.441, "Kr–C": 0.449, "Molière": 0.485}, "formulas'_errors_in_%_of_r²SCAN's_area": {"ZBL": -1.3, "Kr–C": 0.6, "Molière": 8.6}, "nuclear_stopping": {"Na on Mo": {"energy_in_the_laboratory_eV": 3719, "eV_Å²": {"r²SCAN": 518.0, "ZBL": 511.0}}, "Mo on Na": {"energy_in_the_laboratory_eV": 15521, "eV_Å²": {"r²SCAN": 2160.0, "ZBL": 2130.0}}}}]}, "electronic_states": {"about": "In r²SCAN. The screening is the energy as a share of the bare nuclei's repulsion. The spin is the excess of electrons with one spin over those with the other, or 2S. Where S² is well over S(S + 1), the determinant mixes several spin states, and its spin needn't be the true ground state's. Other methods' spins are given where their lowest configuration's differs. A dipole is positive if the second atom's end is. The next configuration's energy is over the lowest's, and is given only where one that was run lies within 1 eV. It has to differ in its numbers of σ, π, δ or φ electrons, or of doubly filled orbitals.", "values": [{"distance_Å": 0.2, "screening": 0.262, "electrons": "23 σ, 22 π, 8 δ", "spin": 3, "S²": 3.75, "highest_filled_level_eV": -3.93, "dipole_D": 1.19, "next_configuration_eV": 0.69, "starts_tried": 14}, {"distance_Å": 0.25, "screening": 0.202, "electrons": "23 σ, 22 π, 8 δ", "spin": 3, "S²": 3.75, "highest_filled_level_eV": -3.09, "dipole_D": -1.7, "spin_in_other_methods": {"LDA": 1}, "next_configuration_eV": 0.36, "starts_tried": 13}, {"distance_Å": 0.3, "screening": 0.158, "electrons": "22 σ, 23 π, 8 δ", "spin": 1, "S²": 0.75, "highest_filled_level_eV": -2.13, "dipole_D": 3.5, "spin_in_other_methods": {"Hartree–Fock": 3}, "next_configuration_eV": 0.38, "starts_tried": 13}, {"distance_Å": 0.35, "screening": 0.126, "electrons": "22 σ, 23 π, 8 δ", "spin": 1, "S²": 0.75, "highest_filled_level_eV": -2.28, "dipole_D": 4.48, "spin_in_other_methods": {"Hartree–Fock": 3}, "next_configuration_eV": 0.15, "starts_tried": 12}, {"distance_Å": 0.4, "screening": 0.103, "electrons": "23 σ, 22 π, 8 δ", "spin": 3, "S²": 3.76, "highest_filled_level_eV": -3.62, "dipole_D": -0.98, "next_configuration_eV": 0.42, "starts_tried": 12}, {"distance_Å": 0.45, "screening": 0.0854, "electrons": "23 σ, 22 π, 8 δ", "spin": 3, "S²": 3.76, "highest_filled_level_eV": -3.87, "dipole_D": -1.03, "starts_tried": 12}, {"distance_Å": 0.5, "screening": 0.0703, "electrons": "23 σ, 22 π, 8 δ", "spin": 3, "S²": 3.76, "highest_filled_level_eV": -4.5, "dipole_D": 1.05, "starts_tried": 13}, {"distance_Å": 0.6, "screening": 0.0465, "electrons": "24 σ, 21 π, 8 δ", "spin": 1, "S²": 0.91, "highest_filled_level_eV": -4.09, "dipole_D": 1.93, "spin_in_other_methods": {"Hartree–Fock": 3}, "next_configuration_eV": 0.29, "starts_tried": 13}, {"distance_Å": 0.7, "screening": 0.0316, "electrons": "24 σ, 21 π, 8 δ", "spin": 1, "S²": 0.86, "highest_filled_level_eV": -3.86, "dipole_D": 1.7, "next_configuration_eV": 0.64, "starts_tried": 12}, {"distance_Å": 0.8, "screening": 0.0227, "electrons": "24 σ, 21 π, 8 δ", "spin": 1, "S²": 0.8, "highest_filled_level_eV": -3.61, "dipole_D": 1.18, "next_configuration_eV": 0.32, "starts_tried": 14}, {"distance_Å": 0.9, "screening": 0.0169, "electrons": "24 σ, 21 π, 8 δ", "spin": 1, "S²": 0.79, "highest_filled_level_eV": -3.22, "dipole_D": -0.55, "next_configuration_eV": 0.41, "starts_tried": 17}, {"distance_Å": 1.0, "screening": 0.0128, "electrons": "24 σ, 21 π, 8 δ", "spin": 1, "S²": 0.78, "highest_filled_level_eV": -3.5, "dipole_D": -0.88, "next_configuration_eV": 0.69, "starts_tried": 14}, {"distance_Å": 1.1, "screening": 0.00954, "electrons": "24 σ, 22 π, 7 δ", "spin": 3, "S²": 3.83, "highest_filled_level_eV": -3.81, "dipole_D": -1.27, "next_configuration_eV": 0.81, "starts_tried": 17}, {"distance_Å": 1.2, "screening": 0.00701, "electrons": "24 σ, 22 π, 7 δ", "spin": 3, "S²": 3.82, "highest_filled_level_eV": -3.29, "dipole_D": -1.18, "starts_tried": 17}, {"distance_Å": 1.3, "screening": 0.00517, "electrons": "24 σ, 22 π, 7 δ", "spin": 3, "S²": 3.81, "highest_filled_level_eV": -2.98, "dipole_D": -1.14, "spin_in_other_methods": {"Hartree–Fock": 5}, "next_configuration_eV": 0.33, "starts_tried": 23}, {"distance_Å": 1.4, "screening": 0.00384, "electrons": "24 σ, 23 π, 6 δ", "spin": 3, "S²": 3.89, "highest_filled_level_eV": -2.92, "dipole_D": -1.08, "spin_in_other_methods": {"Hartree–Fock": 5}, "next_configuration_eV": 0.12, "starts_tried": 22}, {"distance_Å": 1.5, "screening": 0.00288, "electrons": "24 σ, 23 π, 6 δ", "spin": 3, "S²": 3.93, "highest_filled_level_eV": -3.12, "dipole_D": -0.98, "spin_in_other_methods": {"Hartree–Fock": 5}, "next_configuration_eV": 0.06, "starts_tried": 19}, {"distance_Å": 1.6, "screening": 0.00213, "electrons": "25 σ, 22 π, 6 δ", "spin": 5, "S²": 8.91, "highest_filled_level_eV": -3.69, "dipole_D": -2.52, "next_configuration_eV": 0.38, "starts_tried": 16}, {"distance_Å": 1.8, "screening": 0.00117, "electrons": "25 σ, 22 π, 6 δ", "spin": 5, "S²": 8.96, "highest_filled_level_eV": -3.73, "dipole_D": -1.71, "next_configuration_eV": 0.94, "starts_tried": 16}, {"distance_Å": 2.0, "screening": 0.000618, "electrons": "25 σ, 22 π, 6 δ", "spin": 5, "S²": 8.99, "highest_filled_level_eV": -3.59, "dipole_D": -1.35, "next_configuration_eV": 0.81, "starts_tried": 16}, {"distance_Å": 2.2, "screening": 0.000268, "electrons": "25 σ, 22 π, 6 δ", "spin": 5, "S²": 9.01, "highest_filled_level_eV": -3.52, "dipole_D": -1.32, "next_configuration_eV": 0.75, "starts_tried": 17}, {"distance_Å": 2.4, "screening": 3.74e-05, "electrons": "25 σ, 22 π, 6 δ", "spin": 5, "S²": 9.04, "highest_filled_level_eV": -3.48, "dipole_D": -1.47, "next_configuration_eV": 0.72, "starts_tried": 19}, {"distance_Å": 2.6, "screening": -0.000114, "electrons": "25 σ, 22 π, 6 δ", "spin": 5, "S²": 9.07, "highest_filled_level_eV": -3.46, "dipole_D": -1.7, "next_configuration_eV": 0.68, "starts_tried": 17}]}, "convergence_with_the_basis": [{"distance_Å": 0.3, "r²SCAN_eV": {"double_zeta": 3528.7, "triple_zeta": 3507.5, "quadruple_zeta": 3505.5}, "triple_over_quadruple_in_%": 0.1}, {"distance_Å": 0.7, "r²SCAN_eV": {"double_zeta": 302.8, "triple_zeta": 300.4, "quadruple_zeta": 299.9}, "triple_over_quadruple_in_%": 0.2}, {"distance_Å": 1.3, "r²SCAN_eV": {"double_zeta": 26.75, "triple_zeta": 26.46, "quadruple_zeta": 26.39}, "triple_over_quadruple_in_%": 0.3}, {"distance_Å": 1.8, "r²SCAN_eV": {"double_zeta": 4.349, "triple_zeta": 4.328, "quadruple_zeta": 4.322}, "triple_over_quadruple_in_%": 0.1}], "against_VASP": {"about": "How close VASP's PAW files can come. These are other runs than those above: r²SCAN without spin and with Fermi smearing of 0.3 eV, for the pair and its atoms, so that both codes treat spin and occupations alike. The values are free energies. VASP had its PBE-made files, a cubic box of 11 Å and the stated cutoff. Its error is against PySCF with all electrons, and includes those of its frozen cores, its overlapping spheres, its cutoff and its box, and that of PySCF's basis. The box's reached 3.5% in tests with Cs, at 3 eV. VASP's error is given as a percentage only where the all-electron repulsion is over 3 eV. A null is a run that didn't converge or finish, as VASP's may not where its spheres overlap far.", "values": [{"distance_Å": 0.8, "all_electrons_eV": 184.4, "VASP_eV": {"Na and Mo at 400 eV": -1.797, "Na_pv and Mo_pv at 400 eV": 137.7, "Na_sv_GW and Mo_sv_GW at 900 eV": 262.3}, "error_in_%": {"Na and Mo at 400 eV": -101.0, "Na_pv and Mo_pv at 400 eV": -25.3, "Na_sv_GW and Mo_sv_GW at 900 eV": 42.3}}, {"distance_Å": 0.9, "all_electrons_eV": 121.1, "VASP_eV": {"Na and Mo at 400 eV": -1.955, "Na_pv and Mo_pv at 400 eV": 78.91, "Na_sv_GW and Mo_sv_GW at 900 eV": 158.0}, "error_in_%": {"Na and Mo at 400 eV": -101.6, "Na_pv and Mo_pv at 400 eV": -34.8, "Na_sv_GW and Mo_sv_GW at 900 eV": 30.4}}, {"distance_Å": 1.0, "all_electrons_eV": 81.34, "VASP_eV": {"Na and Mo at 400 eV": -0.283, "Na_pv and Mo_pv at 400 eV": 45.71, "Na_sv_GW and Mo_sv_GW at 900 eV": 95.97}, "error_in_%": {"Na and Mo at 400 eV": -100.3, "Na_pv and Mo_pv at 400 eV": -43.8, "Na_sv_GW and Mo_sv_GW at 900 eV": 18.0}}, {"distance_Å": 1.1, "all_electrons_eV": 54.64, "VASP_eV": {"Na and Mo at 400 eV": 2.009, "Na_pv and Mo_pv at 400 eV": 27.9, "Na_sv_GW and Mo_sv_GW at 900 eV": 59.62}, "error_in_%": {"Na and Mo at 400 eV": -96.3, "Na_pv and Mo_pv at 400 eV": -48.9, "Na_sv_GW and Mo_sv_GW at 900 eV": 9.1}}, {"distance_Å": 1.2, "all_electrons_eV": 36.27, "VASP_eV": {"Na and Mo at 400 eV": 3.832, "Na_pv and Mo_pv at 400 eV": 18.57, "Na_sv_GW and Mo_sv_GW at 900 eV": 37.9}, "error_in_%": {"Na and Mo at 400 eV": -89.4, "Na_pv and Mo_pv at 400 eV": -48.8, "Na_sv_GW and Mo_sv_GW at 900 eV": 4.5}}, {"distance_Å": 1.3, "all_electrons_eV": 23.69, "VASP_eV": {"Na and Mo at 400 eV": 4.467, "Na_pv and Mo_pv at 400 eV": 13.46, "Na_sv_GW and Mo_sv_GW at 900 eV": 24.33}, "error_in_%": {"Na and Mo at 400 eV": -81.1, "Na_pv and Mo_pv at 400 eV": -43.2, "Na_sv_GW and Mo_sv_GW at 900 eV": 2.7}}, {"distance_Å": 1.4, "all_electrons_eV": 15.28, "VASP_eV": {"Na and Mo at 400 eV": 4.167, "Na_pv and Mo_pv at 400 eV": 10.27, "Na_sv_GW and Mo_sv_GW at 900 eV": 15.69}, "error_in_%": {"Na and Mo at 400 eV": -72.7, "Na_pv and Mo_pv at 400 eV": -32.8, "Na_sv_GW and Mo_sv_GW at 900 eV": 2.7}}, {"distance_Å": 1.5, "all_electrons_eV": 9.781, "VASP_eV": {"Na and Mo at 400 eV": 3.473, "Na_pv and Mo_pv at 400 eV": 7.817, "Na_sv_GW and Mo_sv_GW at 900 eV": 10.18}, "error_in_%": {"Na and Mo at 400 eV": -64.5, "Na_pv and Mo_pv at 400 eV": -20.1, "Na_sv_GW and Mo_sv_GW at 900 eV": 4.0}}, {"distance_Å": 1.6, "all_electrons_eV": 6.229, "VASP_eV": {"Na and Mo at 400 eV": 2.683, "Na_pv and Mo_pv at 400 eV": 5.734, "Na_sv_GW and Mo_sv_GW at 900 eV": 6.608}, "error_in_%": {"Na and Mo at 400 eV": -56.9, "Na_pv and Mo_pv at 400 eV": -7.9, "Na_sv_GW and Mo_sv_GW at 900 eV": 6.1}}, {"distance_Å": 1.8, "all_electrons_eV": 2.445, "VASP_eV": {"Na and Mo at 400 eV": 1.334, "Na_pv and Mo_pv at 400 eV": 2.546, "Na_sv_GW and Mo_sv_GW at 900 eV": 2.682}}, {"distance_Å": 2.0, "all_electrons_eV": 0.697, "VASP_eV": {"Na and Mo at 400 eV": 0.352, "Na_pv and Mo_pv at 400 eV": 0.719, "Na_sv_GW and Mo_sv_GW at 900 eV": 0.815}}]}, "notes_on_the_results": {"doubts": ["At 1.8, 2, 2.2, 2.4, 2.6 Å a coupled-cluster amplitude is over 0.25, so one determinant describes the pair poorly, and MP2 and CCSD(T) are less sure there."]}, "run_times": ["a free atom's levels in PySCF, in r²SCAN and then Hartree–Fock, to choose its frozen core, 2 runs (1 atoms): 3 to 10 s each on 16 vCPUs (AMD EPYC).", "all-electron runs of a free atom in PySCF: a search of its configurations in r²SCAN, and then LDA, PBE0, ωB97M-V, Hartree–Fock, MP2 and CCSD(T), 2 runs (1 atoms): 14 to 226 s each on 16 vCPUs (AMD EPYC).", "all-electron runs of the pair at each distance in PySCF: a search of its configurations in r²SCAN, and then LDA, PBE0, ωB97M-V, Hartree–Fock, MP2 and CCSD(T) (2 atoms): 3,241 s on 32 vCPUs (Intel Xeon).", "a search of the pair's configurations, in all-electron Hartree–Fock in PySCF (2 atoms): 1,289 s on 16 vCPUs (Intel Xeon).", "all-electron runs of a free atom in PySCF, from each high-spin filling of its s and d orbitals: r²SCAN, LDA, PBE0, ωB97M-V, Hartree–Fock, MP2 and CCSD(T) (1 atoms): 265 s on 16 vCPUs (Intel Xeon).", "all-electron r²SCAN single points without spin in PySCF, of the pair and its atoms (2 atoms): 98 s on 16 vCPUs (AMD EPYC)."]}